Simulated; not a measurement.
{"formula": "Lu2WO6", "space_group": "P2/c", "property": "vacancy", "of": {"defect": "W vacancy", "charge": 0}, "method": {"name": "r²SCAN supercell, relaxed in a fixed cell", "program": "dft", "known_error": "In 25 pure metals the vacancy's energy was 0.3 eV from the measured one on average and up to 1.1 eV off, and five vacancies other than O's in compounds with a gap were 0.2 to 1.1 eV too low; no alloy or metallic compound was checked, and of magnetic compounds only two oxides, whose O vacancies were 0.3 and 0.9 eV too high."}, "notes": ["Those differ slightly, which adds to the error of any difference between the runs, and can by itself fail a check.", "It is in a supercell of 72 atoms that repeats every 9.2 Å.", "In the compound the chemical potential of W is at most its element's, and wherever it is lower, the vacancy costs less by as much.", "Only the neutral defect was calculated, though in a crystal with a gap a charged one may cost less.", "The values leave out spin–orbit coupling.", "The remaining notes are on the crystal's structure and ground state.", "In a wide-gap oxide of Ti, V, Nb, Ta, Mo or W, the gap in r²SCAN is typically 0 to 15% below the measured edge of absorption, by our tests.", "With spin–orbit coupling a gap in r²SCAN is usually too narrow, so it needn't be nearer the real one than the gap without."], "caution": "Some of these results are doubtful; see the notes after them.", "values": {"formation_energy_with_its_atom_put_in_its_element_eV": 14.2, "the_same_with_no_atom_moved_eV": 18.83, "element_as": "bcc W (space group Im-3m)", "change_of_net_moment_muB": 0.0}, "structure": {"cell": {"a": 7.536, "b": 5.258, "c": 11.195, "beta": 104.74}, "sites": [["Lu", "2e", 0, 0.1833, 0.25], ["Lu", "2f", 0.5, 0.2395, 0.25], ["Lu", "4g", 0.2963, 0.3167, 0.9213], ["W", "4g", 0.2213, 0.2438, 0.6132], ["O", "4g", 0.012, 0.142, 0.8863], ["O", "4g", 0.1326, 0.3466, 0.4499], ["O", "4g", 0.2105, 0.4827, 0.2291], ["O", "4g", 0.2894, 0.036, 0.7744], ["O", "4g", 0.3476, 0.0332, 0.0696], ["O", "4g", 0.4396, 0.4588, 0.604]], "relaxed_in": "r²SCAN", "starting_structure": "a measured one from the Crystallography Open Database"}, "ground_state": {"method": "r²SCAN", "program": "dft", "energy_above_hull_meV_per_atom": 0, "magnetic_order": "none"}, "notes_on_the_results": {"notes": ["Relaxing moves the nearest atoms: 6 O by between 1.09 Å inwards and 0.36 Å outwards. That counts only the distance from the site, and the whole move is up to 1.89 Å. The distances that shorten by 0.4 Å or more, to under 3.6 Å, are 1 O–O from 3.02 to 1.33 Å, 1 O–O from 2.59 to 1.35 Å, 1 Lu–O from 3.23 to 2.70 Å, 1 Lu–O from 4.55 to 3.20 Å, 1 Lu–O from 4.29 to 3.23 Å, 1 Lu–O from 4.10 to 3.40 Å and 4 more, which may include new bonds.", "Some of its spins oppose each other, with up to 0.7 μB on one atom. The crystal's gap in r²SCAN is 3.54 eV, and the vacancy leaves 1.0 electrons in it, about 0.3 eV above the valence band, and 2.0 empty states in it, about 1.3 eV above the valence band. Further filled levels lie up to about 0.2 eV above the valence band.", "Many real oxides, nitrides and halides trap a hole on one or two anions beside a cation's vacancy, and a functional without exact exchange tends to spread it. So such a vacancy's empty levels may lie much deeper in the gap, and nothing here shows that it is a shallow acceptor.", "A learned potential (PET-OMat) gave DFT its first guess. It also pushed the atoms around this vacancy to look for other minima, and the lowest that it reached in that way led DFT to the form that counts. Such a search can miss a still lower one. Six further starting structures for DFT had a new bond or two between the vacancy's anions. Those gave no clearly lower form. Also relaxed: the same site from a starting structure with bonded anions, 1.07 eV higher (its largest move is O's 1.82 Å, its shortest new contact is O–O at 1.41 Å and its highest filled level lies about 1.3 eV above the valence band); the same site from a starting structure with bonded anions, 1.10 eV higher (its largest move is O's 1.67 Å, its shortest new contact is O–O at 1.38 Å and its highest filled level lies about 0.6 eV above the valence band); the same site from a starting structure with bonded anions, 1.18 eV higher (its largest move is O's 1.40 Å, its shortest new contact is O–O at 1.31 Å and its highest filled level lies about 1.3 eV above the valence band); the same site from a starting structure with bonded anions, 1.24 eV higher; the same site from a starting structure with bonded anions, 1.29 eV higher; the same site from the undistorted crystal, 3.10 eV higher.", "The remaining notes are on the crystal's structure and ground state.", "Learned potentials relaxed some other structures of this formula and put them higher, and DFT didn't calculate them, so one may still be lower.", "The ground state's band edges weren't searched for again with spin–orbit coupling, so its gap with that may be too wide."]}, "run_times": {"this_property": ["The learned potential PET-OMat, relaxations of a supercell with a vacancy (71 atoms, 1 defect position): 1.7 min on 16 vCPUs (AMD EPYC).", "r²SCAN relaxation in a fixed cell, 13 runs (9 k-points): from 42 s (72 atoms, 6 steps) to 3.5 min (71 atoms, spin-polarised, 11 steps) on 16 vCPUs (AMD EPYC), summing to 32 min.", "r²SCAN single point, 17 runs: from 14 s (36 atoms, 36 k-points) to 2.2 min (71 atoms, 9 k-points, spin-polarised) on 16 vCPUs (AMD EPYC), summing to 20 min.", "r²SCAN single point (36 atoms, 18 k-points): 23 s on 4 vCPUs (AMD EPYC).", "r²SCAN single point (71 atoms, 9 k-points, spin-polarised): 3.7 min on 16 vCPUs (AMD EPYC).", "Together these used 15 vCPU-hours.", "Its runs, timed or not, include those on the perfect crystal, but not any shared ones behind its element's energy."]}}